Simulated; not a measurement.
{"formula": "Rb2Zn2OS2", "space_group": "C2/m", "property": "effective masses", "method": {"name": "r²SCAN without spin–orbit coupling or phonons, as the bare bands' conductivity masses, averaged over each edge's carriers at 300 K", "program": "The DFT code and BoltzTraP2 26.3.1", "known_error": "In our tests against HSE06 with spin–orbit coupling, r²SCAN's mean masses were 8% off for the electrons of 12 semiconductors and 13% off for the holes of nine, which were mostly too light."}, "notes": ["A carrier's mass is the harmonic mean over directions.", "The distance to the next band is the least at one k-point, among the states within 0.1 eV of the edge.", "The remaining notes are on the crystal's structure and ground state.", "The gap in r²SCAN is typically 20 to 30% too narrow, by our tests."], "structure": {"cell": {"a": 12.034, "b": 3.921, "c": 7.642, "beta": 121.25}, "sites": [["Rb", "4i", 0.445, 0, 0.685], ["Zn", "4i", 0.1746, 0, 0.0655], ["O", "2a", 0, 0, 0], ["S", "4i", 0.2017, 0, 0.767]], "relaxed_in": "r²SCAN", "starting_structure": "a calculated one from the Alexandria database"}, "values": {"electron_mass_mₑ": 0.29, "electron_masses_by_direction_mₑ": {"along b": 0.26, "at 5° from a": 0.3, "at 5° from the normal to the ab plane": 0.33}, "electron_density_of_states_mass_mₑ": 0.29, "effective_density_of_conduction_states_at_300_K_per_cm3": 3.9e+18, "conduction_bottom_at": "Γ", "distance_to_the_next_conduction_band_eV": 1.09, "hole_mass_mₑ": 1.3, "hole_masses_by_direction_mₑ": {"along b": 0.52, "at 11° from a": 4.5, "at 11° from the normal to the ab plane": 6.4}, "hole_density_of_states_mass_mₑ": 2.2, "effective_density_of_valence_states_at_300_K_per_cm3": 8.1e+19, "valence_top_at": "Γ", "distance_to_the_next_valence_band_eV": 0.11}, "ground_state": {"method": "r²SCAN", "program": "dft", "energy_above_hull_meV_per_atom": 27, "magnetic_order": "none"}, "run_times": {"this_property": ["r²SCAN single point with band energies (7 atoms, 60 k-points, bands at 112 k-points): 11 s on 4 vCPUs (AMD EPYC).", "r²SCAN single point with band energies, 4 runs (7 atoms, 60 k-points): from 6 s (bands at 256 k-points) to 11 s (bands at 320 k-points) on 16 vCPUs (Intel Xeon), summing to 33 s.", "BoltzTraP2, band interpolation and Boltzmann transport (7 atoms, 4 bands, 564 irreducible k-points): 11 s on 4 vCPUs (AMD EPYC).", "Together these used 10 vCPU-minutes."]}}